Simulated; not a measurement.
{"formula": "NiGa2Cl8", "space_group": "C2/c", "property": "lattice thermal conductivity", "of": {"temperature_K": 600}, "method": {"name": "the phonons' Boltzmann equation with three-phonon, four-phonon and isotope scattering but none by spins, and wave-like tunnelling between branches, on forces from r²SCAN+U+rVV10", "program": "The DFT code, phono3py 4.13 and FourPhonon 1.3, with our own scripts for the force constants", "known_error": "Our test against measurement left out runs that failed such a check."}, "notes": ["The crystal is taken as perfectly ordered, and any mixing of its elements on one kind of site, as in a solid solution, would usually lower the conductivity, and greatly if their masses differ widely.", "The forces are those of the antiferromagnetic state that was calculated, at 0 K. Heat that the spins carry is left out, and so is their scattering of phonons. That scattering would lower the lattice's part, above all where the spins are disordered. In our test at 300 K, MnF₂, MnO and MnTe, and NiO and Fe₂O₃ with a U, came out at 0.7 to 1.4 times their measured conductivities, but Cr₂O₃ at 3.4 times.", "An element's sites are numbered in the order in which the structure lists them.", "Wavevectors q are in the reciprocal axes of the conventional cell.", "The remaining notes are on the crystal's structure and ground state.", "In our tests on five chlorides and bromides, the gap in r²SCAN with a U was up to 1.5 eV too narrow.", "r²SCAN+U+rVV10 can choose the wrong magnetic order, or give one to a crystal that really has none."], "caution": "Some of these results are doubtful; see the notes after them.", "structure": {"cell": {"a": 16.853, "b": 7.423, "c": 11.56, "beta": 131.81}, "sites": [["Ni", "4e", 0, -0.0078, 0.25], ["Ga", "8f", 0.0881, 0.2533, 0.5358], ["Cl", "8f", 0.0735, 0.223, 0.1963], ["Cl", "8f", 0.0866, 0.248, 0.725], ["Cl", "8f", 0.1557, 0.0057, 0.5227], ["Cl", "8f", 0.1654, 0.4938, 0.5565]], "relaxed_in": "r²SCAN+U+rVV10 (U = 2.4 eV on Ni)", "starting_structure": "a calculated one from the Materials Project"}, "values": {"conductivity_W_per_m_K": null}, "ground_state": {"method": "r²SCAN+U+rVV10", "program": "dft", "energy_above_hull_meV_per_atom": 0, "magnetic_order": "antiferromagnetic", "kind_of_order_is_decided_in_this_method": false}, "notes_on_the_results": {"notes": ["The conductivity isn't settled, since much of the heat would pass by tunnelling between modes, which this method overestimates in a crystal of weakly bound layers, chains or molecules.", "The solution itself came to 0.52 W/(m K), as a mean over directions. That and the figures below may be far off, and count as no values. The force constants were fitted to the forces in 70 randomly displaced supercells, with Born charges found by perturbation theory with PBEsol+U, on the crystal as relaxed in that, with a U of 6.2 eV on Ni.", "By direction, the solution came to 0.57 W/(m K) along a, 0.36 along b and 0.96 along c, and its principal values are 0.25, 0.36 and 0.96. The lowest lies 1° from the normal to b and c. The lowest isn't settled, since much of it is tunnelling between modes, which this method overestimates across weakly bound layers or chains. The middle principal value, 0.36, may be too high, since 49% of it is tunnelling between modes, which this method overestimates across weakly bound chains or molecules.", "The heat capacity is 1.65 MJ/(m³ K). In displacements as large as classical thermal motion's, the cubic forces are 28% of the harmonic ones. The strongest bonds set that figure, which says little of a loosely held atom. Over all the modes, most of which carry little heat, the phonons' widths are on average 7.9% of their frequencies, and would be 4.3% without four-phonon scattering. Four-phonon collisions make 25% of the scattering of those that carry the heat.", "Half of the heat is carried by phonons below 30 cm⁻¹, and nine tenths below 101, in a spectrum that reaches 435 and whose widest gap runs from 250 to 326. Half is carried by free paths of over 4.9 nm, in modes that hold 1.00% of the heat capacity. Half is carried by phonons that are faster than 1.7 km/s, and half by those that live longer than 2.7 ps. These medians follow whichever modes still carry the heat, so more scattering can raise them.", "By frequency, in steps of 20 cm⁻¹ from zero, the shares of the heat are 20, 45, 18, 5, 2, 2, 2 and 3%, with 4% above 160. By branch, counted from the lowest at each wavevector, the first 6 carry 20, 20, 28, 3, 10 and 2%, and the other 60 together 17%.", "These are the 8 modes with the largest shares of the heat on this mesh of 270 wavevectors, each with its number of equivalent wavevectors, its frequency, speed and lifetime, and their joint share: branch 3 at q = (1/3, 0, −1/5), ×2, 26 cm⁻¹, 3.9 km/s, 6.9 ps, 3.6%; branch 3 at q = (0, 1/9, 1/5), ×4, 28 cm⁻¹, 3.4 km/s, 4.7 ps, 3.2%; branch 3 at q = (1/3, 1/9, −1/5), ×4, 29 cm⁻¹, 3.6 km/s, 4.5 ps, 3.2%; branch 3 at q = (0, 0, 1/5), ×2, 25 cm⁻¹, 3.6 km/s, 6.3 ps, 3.1%; branch 3 at q = (0, 1/9, 0), ×2, 11 cm⁻¹, 2.2 km/s, 17 ps, 1.9%; branch 2 at q = (0, 1/9, 0), ×2, 10 cm⁻¹, 1.9 km/s, 21 ps, 1.8%; branch 1 at q = (0, 1/9, 1/5), ×4, 14 cm⁻¹, 1.8 km/s, 8.9 ps, 1.6%; branch 1 at q = (1/3, 1/9, −1/5), ×4, 12 cm⁻¹, 1.6 km/s, 10 ps, 1.5%. The modes nearest Γ also stand for the longer waves that the mesh misses, so their shares, and those of the lowest frequencies, depend on the mesh. The four-phonon rates are sampled at random, so the lifetime and share of a mode that is scattered mostly that way can be far off.", "It would be 24% higher without four-phonon scattering, the same with one isotope of each element, and the same by relaxation times, which treat every collision as resisting the flow. Tunnelling between modes gives 38% of it, or 0.20 W/(m K), which is left out of the shares of the heat above. Our own correction for the longest sound waves, which phono3py's mesh samples poorly, gives 9% of the conductivity. In grains of 100 nm, whose walls scatter every phonon, it is 0.49 W/(m K), or 94% as much. That includes 0.20 W/(m K) of tunnelling, which was calculated again with the walls' scattering added to the modes' widths. Of the heat in those grains, tunnelling aside, half is carried below 32 cm⁻¹ and nine tenths below 114, and the lowest three branches carry 65%. Tunnelling isn't calculated again for the mean values without four-phonon scattering and with one isotope of each element, but is held at 0.20 W/(m K).", "By the fitted force constants, the lowest optical mode at Γ is 55 cm⁻¹, with 67% of its kinetic energy on Cl (23% on Cl3 and 21% on Cl4), 21% on Ni and 12% on Ga; and the lowest mode of the waves that double the cell, at the zone-boundary point q = (1, 0, 0), is 22 cm⁻¹, moving the atoms mostly along b, with 58% of its kinetic energy on Cl (16% on Cl3 and 15% on Cl4), 30% on Ga and 12% on Ni. Under 40 cm⁻¹ the fit can be off by tens of cm⁻¹, and can hide a weak instability. A mode can be low because its atoms are heavy, so these shares needn't show which atom is held most loosely.", "At 600 K its phonons are strongly damped. Heat then also shifts their frequencies, which is left out, and can change the value by a third or more.", "A separate calculation of its harmonic spectrum, by frozen waves, found no imaginary mode at its own wavevectors.", "The remaining notes are on the crystal's structure and ground state.", "The magnetic order is undecided, since the lowest states are too close to rank with confidence."]}, "run_times": {"this_property": ["Drawing of randomly displaced supercells: 2 s on 4 vCPUs (AMD EPYC).", "r²SCAN+U+rVV10 single point, 74 runs (spin-polarised): from 13 s (66 atoms, 2 k-points) to 92 s (110 atoms, 4 k-points) on 16 vCPUs (AMD EPYC), summing to 38 min.", "PBEsol+U single point (22 atoms, 18 k-points, spin-polarised): 37 s on 4 vCPUs (Intel Xeon).", "PBEsol+U relaxation, 3 runs (22 atoms, spin-polarised): from 13 s (18 k-points, 2 steps) to 19 s (72 k-points, 2 steps) on 16 vCPUs (AMD EPYC), summing to 51 s.", "PBEsol+U single point with band energies, 2 runs (22 atoms, 72 k-points, spin-polarised): 44 s (bands at 47 k-points) and 55 s (bands at 57 k-points) on 16 vCPUs (AMD EPYC).", "PBEsol+U DFPT permittivity and Born charges with their ground state (22 atoms, 18 k-points, further k-points of its own for the field's response, spin-polarised): 65 s on 16 vCPUs (AMD EPYC).", "phono3py and FourPhonon, phonon Boltzmann transport with three-phonon scattering and randomly sampled four-phonon processes, after a fit of force constants to given forces (22 atoms, 270 three-phonon q-points): 5.6 min on 16 vCPUs (AMD EPYC).", "Together these used 13 vCPU-hours."]}}